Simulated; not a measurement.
{"formula": "Rb(H2SeO3)(HSeO3)", "space_group": "P2_12_12_1", "property": "the band gap in LAK, TASK, mTASK or HLE17, semilocal stand-ins for a hybrid", "method": {"name": "a meta-GGA made for gaps, starting from the crystal as relaxed in r²SCAN", "program": "VASP 6.6.1", "settings": {"functional": "TASK"}, "run_in": "TASK", "in_general": "Each meta-GGA is self-consistent on the ground state's structure and magnetic order, without spin–orbit coupling. Against measured gaps, our mean signed errors for s–p semiconductors and for insulators over 4.5 eV were: TASK +0.1 and −0.5 eV, mTASK +0.4 and +0.5, LAK −0.2 and −2.4, HLE17 −0.3 and −1.7, and r²SCAN −0.6 and −2.5. All were low for oxides with empty d shells, and TASK averaged −0.7 in oxides and fluorides. VASP gives the levels, and our own scripts find the band edges. Any check in GPAW calls Libxc through a wrapper of our own for LAK and HLE17, and makes some of its PAW files afresh."}, "structure": {"cell": {"a": 5.941, "b": 6.268, "c": 17.84}, "sites": [["Rb", "4a", 0.016, 0.0224, 0.3341], ["H", "4a", 0.0269, 0.2485, 0.7174], ["H", "4a", 0.1502, 0.0416, 0.1375], ["H", "4a", 0.2275, 0.7041, 0.5158], ["Se", "4a", 0.0215, 0.9171, 0.9945], ["Se", "4a", 0.0378, 0.4476, 0.8557], ["O", "4a", 0.0276, 0.4461, 0.4129], ["O", "4a", 0.055, 0.72, 0.8311], ["O", "4a", 0.1742, 0.3234, 0.7879], ["O", "4a", 0.2053, 0.5654, 0.5444], ["O", "4a", 0.2389, 0.9025, 0.6773], ["O", "4a", 0.2437, 0.0721, 0.9769]], "relaxed_in": "r²SCAN", "starting_structure": "a measured one from the Crystallography Open Database"}, "values": {"band_gap_in_TASK_in_eV": 5.26, "excess_of_the_least_direct_gap_over_the_band_gap_in_TASK_in_eV": 0.04}, "notes_on_the_results": {"notes": ["Band gap in TASK, by VASP, on the structure that r²SCAN gave: 5.26 eV, indirect, from the zone-boundary point k = (0, 0.5, 0) to Γ. The least direct gap is 5.30 eV, at a point near k = (0, 0.43, 0). Here k is in the reciprocal axes of the conventional cell.", "Band gap in r²SCAN itself, by our DFT code in the ground state: 4.62 eV, indirect, from the zone-boundary point k = (0, 0.5, 0) to Γ."]}, "run_times": {"this_calculation": ["VASP, TASK ground state and band-edge search (48 atoms, 18 k-points): 20 min on 16 vCPUs (Intel Xeon)."]}}